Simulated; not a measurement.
{"material": "amorphous Sb₃₆Ge₂₈S₁₉Te₁₇", "nominal_atomic_percent": {"Ge": 28.0, "S": 19.0, "Sb": 36.0, "Te": 17.0}, "how_its_cells_were_made": "A learned potential (a NEP) cooled 6 melts of about 100 atoms (starting temperature 1200 K) at 0.7 K/ps, under 0.3 GPa, and another, PET-MAD, annealed them. VASP, in r²SCAN+rVV10 without spin, then relaxed each glass's atoms and volume at 0 K. The melts were cooled under a load, which was chosen to bring six trial glasses near their measured densities. So fast a quench leaves more disorder than a real glass has, and the composition may really crystallise or unmix.", "cell": "Number 5 of 6. One cell's values scatter about the glass's.", "atoms_in_the_cell": {"Ge": 28, "S": 19, "Sb": 36, "Te": 17}, "structure": {"method": "A learned potential's quench, last relaxed in r²SCAN+rVV10 by our DFT code.", "cubic_cell_side_angstrom": 14.315, "positions_angstrom": {"Ge": [[11.42, 14.02, 5.27], [12.22, 7.93, 7.35], [9.07, 6.27, 2.32], [5.1, 2.6, 13.49], [11.92, 3.93, 11.4], [7.17, 9.02, 1.01], [3.02, 9.53, 13.72], [0.97, 2.89, 13.0], [7.01, 4.03, 5.49], [9.54, 3.5, 13.27], [8.37, 12.7, 4.28], [5.46, 10.49, 1.97], [3.06, 4.66, 6.59], [9.77, 3.81, 1.44], [5.38, 6.92, 12.96], [4.72, 12.03, 6.1], [11.58, 9.06, 1.1], [13.95, 11.22, 13.56], [11.03, 13.05, 9.05], [10.5, 11.35, 0.43], [12.78, 6.94, 4.16], [7.41, 2.37, 12.41], [4.4, 9.77, 10.21], [9.85, 7.4, 6.53], [3.23, 3.59, 12.18], [3.32, 4.8, 1.05], [3.77, 1.2, 5.43], [11.04, 12.1, 6.78]], "S": [[10.69, 7.03, 0.84], [8.29, 8.76, 2.97], [5.15, 3.7, 7.0], [6.46, 6.94, 0.65], [10.03, 9.48, 9.08], [6.22, 5.6, 3.93], [10.34, 5.35, 12.18], [13.89, 5.78, 2.65], [13.86, 4.58, 12.4], [11.08, 2.04, 12.35], [3.77, 11.25, 0.74], [3.14, 10.79, 7.4], [6.8, 5.79, 11.71], [10.49, 13.13, 3.35], [11.93, 12.07, 12.99], [3.24, 6.27, 2.74], [5.38, 3.83, 1.05], [13.85, 6.74, 6.16], [5.14, 9.17, 12.48]], "Sb": [[1.57, 13.26, 8.11], [13.72, 0.46, 4.18], [6.69, 7.76, 4.9], [7.21, 11.35, 7.74], [10.1, 1.4, 8.93], [11.75, 9.25, 11.05], [5.82, 4.94, 9.27], [2.84, 6.08, 13.02], [10.65, 0.3, 1.17], [0.91, 9.86, 3.24], [1.59, 4.52, 8.83], [3.93, 7.15, 6.74], [9.9, 1.79, 6.04], [3.18, 6.82, 9.58], [8.72, 7.57, 10.4], [1.24, 7.31, 1.64], [9.17, 5.49, 8.38], [12.42, 9.5, 3.66], [1.64, 8.89, 6.45], [13.16, 11.53, 9.86], [3.78, 2.89, 9.77], [0.84, 12.61, 5.38], [6.3, 12.49, 13.24], [1.06, 8.74, 9.33], [9.0, 11.61, 10.05], [9.12, 10.56, 5.7], [6.01, 1.87, 4.08], [13.14, 10.5, 7.14], [13.09, 7.08, 9.72], [7.46, 0.28, 5.94], [13.93, 2.68, 5.96], [4.18, 14.29, 7.74], [2.63, 14.02, 11.88], [1.78, 11.28, 11.91], [2.13, 3.14, 4.63], [11.69, 3.95, 8.74]], "Te": [[4.47, 9.36, 4.04], [4.27, 0.22, 14.27], [13.57, 8.63, 13.63], [8.41, 14.2, 12.43], [6.56, 8.71, 8.72], [7.21, 2.45, 9.78], [14.31, 12.13, 1.64], [8.23, 1.62, 1.8], [12.09, 2.61, 1.97], [1.43, 2.98, 1.25], [10.62, 5.56, 4.65], [8.51, 10.11, 13.3], [6.74, 12.76, 2.25], [0.02, 0.51, 12.62], [5.31, 12.36, 10.55], [0.09, 1.4, 8.41], [3.17, 13.36, 3.98]]}}, "density": {"method": "The volume that VASP's r²SCAN+rVV10 gave after the learned potential's quench.", "known_error": "It was about 4% under the measured density in 32 chalcogenide glasses and films.", "g_per_cm3": 5.21}, "thermal_conductivity": {"method": "Calculated by the harmonic theory of Allen and Feldman, in r²SCAN+rVV10 without spin, by our plane-wave PAW DFT code. That relaxed the cell's atoms again at its volume, to 0.003 eV/Å, and found its force constants by perturbation theory, at 300 eV and Γ. They were interpolated to 4×4×4 wavevectors. The long-ranged forces of the Born charges are left out in this cell, where the filled and empty levels at that k-point, which may be a defect's, lie within 0.5 eV, and the levels there are smeared by 0.05 eV. A mode's diffusivity sums its couplings to the others by the heat flux, and we gave that sum's delta function a Gaussian's standard deviation of 0.41 meV, which is four spacings of the lower half of the modes. The modes have Bose–Einstein statistics, and the structure is frozen at every temperature. Anharmonicity, the long free paths of sound waves, any electrons' heat and a film's interfaces are left out.", "known_error": "It usually reads low, and it failed its check on changes. For about 35 chalcogenide glasses and films at room temperature, it gave a median of about 0.75 of the measured value, and 0.6 to 1.15 for eight in ten. Most bulk selenides read about 0.7, as did Ge₂Sb₂Te₅, the best-measured film, while one laboratory's films and two Te-rich glasses mostly read high. It followed the changes among bulk Ge–Ga–Se glasses, but among like tellurides it did worse than assuming none. Other temperatures are unchecked, and many such glasses soften or crystallise below 600 K.", "at_300_k_w_per_m_k": 0.161, "along_x_y_and_z_at_300_k_w_per_m_k": [0.186, 0.157, 0.14], "by_temperature_w_per_m_k": {"100 K": 0.147, "150 K": 0.155, "200 K": 0.159, "250 K": 0.16, "300 K": 0.161, "400 K": 0.162, "500 K": 0.162, "600 K": 0.163}}, "run_times": ["r²SCAN+rVV10 relaxation, perturbation theory and Allen–Feldman sums in our DFT code (100 atoms): 725 s on 16 vCPUs (AMD EPYC)."]}